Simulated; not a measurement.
{"title": "Co-reactant's ligand exchange, on hydroxylated wurtzite ZnO(0001), with 5.6 bridging OH per nm²: first GaCl₃ monomer binds at O–H and loses Cl as HCl; and in this step H₂O replaces the grafted group's Cl with OH, releasing HCl", "sort": "co-reactant's ligand exchange", "process": "Steps of this sort occur in a co-reactant's half-cycle of atomic layer deposition. These molecules and this surface are one of many combinations that were calculated for comparison, and need not be a working process.", "equation": "O–GaCl₂* + H₂O → O–GaCl(OH)* + HCl", "notation": "A star marks what is bound to the surface. The atoms before a grafted atom count the surface's hydrogens that its ligands have taken, and it may be bonded to more.", "surface": "hydroxylated wurtzite ZnO(0001), with 5.6 bridging OH per nm², carrying the product of O–H* + GaCl₃ → O–GaCl₂* + HCl. As first prepared, its Ga atom was bonded to one O and one OH of the face's own", "molecules": ["GaCl₃, gallium trichloride", "H₂O, water", "HCl, hydrogen chloride"], "series": [{"series": "on several surfaces: first GaCl₃ monomer binds at X–H and loses Cl as HCl; and in this step H₂O replaces the grafted group's Cl with OH, releasing HCl", "what_changes": "the surface", "here": "hydroxylated wurtzite ZnO(0001), with 5.6 bridging OH per nm²"}, {"series": "on hydroxylated wurtzite ZnO(0001), with 5.6 bridging OH per nm²: first MCl₃ binds at O–H and loses Cl as HCl; and in this step H₂O replaces the grafted group's Cl with OH, releasing HCl", "what_changes": "the central atom M", "here": "Ga"}, {"series": "on hydroxylated wurtzite ZnO(0001), with 5.6 bridging OH per nm²: first GaL₃ binds at O–H and loses L as HL; and in this step H₂O replaces the grafted group's L with OH, releasing HL", "what_changes": "the ligand L", "here": "Cl"}], "method": {"slab": "The slab was cut from the bulk crystal, with 4 bilayers, of which the lowest 2 are held. It has one OH for every two top Zn, at places that were sought with the learned potential PET-MAD and ranked in r²SCAN+rVV10. Its back has H on half of the O, which fills its bands. The cell has r²SCAN+rVV10's own lattice constants. The slab is undoped, so the field of the crystal's spontaneous polarisation isn't screened by carriers. For this record DFT relaxed all but the 54 held atoms of the slab's 116 (GaZn₄₈H₁₁O₅₄Cl₂), in a periodic cell of 11.17 by 11.17 Å at 120° (1.08 nm²) that is 27.5 Å high.", "dft": "Plane-wave PAW DFT in our DFT code, with a cutoff of 540 eV (around which the plane waves fade out), the Γ point alone, Gaussian smearing of 0.01 eV and a dipole correction. Each gas is one molecule in a box, at the same cutoff. Structures were converged on r²SCAN+rVV10's own forces, to 0.03 eV/Å unless a doubt says otherwise, by our optimiser, in which a learned potential only chooses the next point. Each energy is then a single point with a search for lower electronic states, magnetic ones included. The values in HSE06-D3(BJ), rev-vdW-DF2, RPBE and ωB97M-V are such single points on r²SCAN+rVV10's structures, and not those methods' own minima or saddles. RPBE has no dispersion term, so can put a state that dispersion binds, as it does a large adsorbed molecule, far too high.", "search": "Paths were searched with the potential PET-MAD (PET-MAD-S 1.6, learned from r²SCAN without spin), with D3(BJ) added. From 6 choices of reacting atoms it relaxed 194 poses with the bonds half made, tried to climb from 36 of them to saddles, and drove the bonds from 52 other starts, and found 9 paths, repeats included. The choices were of these sorts: at the grafted Ga, with the molecule's hydrogen going straight to the Cl; at the grafted Ga, with the molecule's proton passed on by an OH bonded to one Ga and one Zn; at the grafted Ga, with the molecule's proton passed on by an OH bonded to three Zn. A second learned potential made 170 further searches for saddles and relaxed 200 poses of the adsorbed gas. 5 of the lowest paths were then tried in DFT. The record gives one that runs downhill from the gas if there is one, and otherwise the lowest, preferring those without side reactions. Each saddle has a negative curvature in DFT, and was followed down on both sides. A lower path, or another reaction altogether, may exist. Any barrier between the gas and the path's start wasn't searched for in DFT.", "zero_point_terms": "They are harmonic, from the vibrations of 10 atoms at and around the reacting bonds, with all the others held. Each is for r²SCAN+rVV10's own states, and needn't suit a method whose value is between others.", "warnings": "The optimiser's points go through the program's interface for dynamics, which can warn of a trajectory's energy whenever the search jumps to an unrelated structure. A real change of electronic state at a given structure shows against its single point, and is then listed as a doubt."}, "known_errors": ["This sort of step missed our check against measurements. Against 4 measured apparent activation energies, of silanes with silica's OH and of water with Al–CH₃, with zero-point terms added, r²SCAN+rVV10 was off by 0.27 eV on average (31% of their mean size), and too low in 2. On the same structures the error was 0.26 eV (30%) in HSE06-D3(BJ), 0.28 eV (33%) in rev-vdW-DF2, 0.48 eV (56%) in RPBE. Of 5 differences over 0.3 eV between those cases, r²SCAN+rVV10 had the right sign in 3, and was off by 0.45 eV (55%) on average. One reference was measured in supercritical CO₂, and one is our slope through two measured rates. No barrier of a metal precursor, or on a nitride, was checked. As a rough test of energies, one molecule's ligand exchanges in r²SCAN+rVV10 released this share of a whole cycle's measured heat, which includes the film's condensation: 72% for Al₂O₃.", "In 97 random steps of this kind, searched with one potential, a second search with twice the tries found a path more than 0.1 eV lower, or one with no barrier, in 16, where barriers averaged 0.9 eV. Three slower ones hadn't ended, and neither search can find a mechanism that wasn't among its routes.", "On our structures, mostly of non-metals, VASP's single points repeated 133 of r²SCAN+rVV10's barriers to 0.008 eV on average (1% of their mean size), and 159 reaction energies to 0.012 eV (1%). A finer k-mesh moved such values by under 0.01 eV on average (under 1%), and by 0.17 eV at most.", "Energies are electronic ones, extrapolated to no smearing, with no zero-point, thermal or entropy terms and no spin–orbit coupling. They hold for this slab and coverage, and the slab's size wasn't varied for this case."], "doubts": ["Some of these results are doubtful; see the notes after them."], "reacting_bonds": {"site_and_mechanism": "at the grafted Ga, with the molecule's proton passed on by an OH bonded to one Ga and one Zn", "bonds_to_form": ["Ga114–O117", "H118–O103", "H111–Cl115"], "bonds_to_break": ["O117–H118", "O103–H111"], "bonds_free_to_break_or_stay": ["Ga114–Cl115"]}, "outcome": "One saddle was found on the path. After that the atoms had to be dragged into the product's bonding, and fell out of it when they were let go, so the path's end is no minimum. The path's end lies 0.63 eV above the saddle, so the whole step needs more than its barrier. The path's largest rise is from the adsorbed complex to the products apart.", "values": [{"quantity": "barrier, for a part of the step", "definition": "The energy of the saddle less that of the adsorbed complex. The path itself starts 0.30 eV above the latter, and no barrier between those two was calculated.", "eV": {"r²SCAN+rVV10": 1.4, "HSE06-D3(BJ)": 1.49, "rev-vdW-DF2": 1.28, "RPBE": 1.25, "ωB97M-V": 1.44}, "agreement": "The slab's 4 methods with dispersion span 0.21 eV, or 15% of r²SCAN+rVV10's value.", "zero_point_term_to_add_eV": {"r²SCAN+rVV10": -0.02}}, {"quantity": "saddle's energy from the gas, for a part of the step", "definition": "The energy of the saddle less that of the reactants apart. It's negative where the saddle lies below the gas's level.", "eV": {"r²SCAN+rVV10": 0.2, "HSE06-D3(BJ)": 0.32, "rev-vdW-DF2": 0.21, "RPBE": 0.6, "ωB97M-V": 0.32}, "agreement": "The slab's 4 methods with dispersion agree on the sign, and span 0.12 eV, or 60% of r²SCAN+rVV10's value. RPBE, without dispersion, has the same sign as r²SCAN+rVV10.", "zero_point_term_to_add_eV": {"r²SCAN+rVV10": 0.05}}, {"quantity": "largest rise", "definition": "Each method's own largest rise from one state to a later one, between the reactants and the products, among the states that it calculated. In r²SCAN+rVV10 it's from the adsorbed complex to the products apart.", "eV": {"r²SCAN+rVV10": 2.97, "HSE06-D3(BJ)": 3.18, "rev-vdW-DF2": 2.95, "RPBE": 3.0, "ωB97M-V": 3.09}, "agreement": "The slab's 4 methods with dispersion span 0.23 eV, or 8% of r²SCAN+rVV10's value.", "zero_point_term_to_add_eV": {"r²SCAN+rVV10": -0.13}}, {"quantity": "adsorption energy", "definition": "The energy of the adsorbed complex less that of the reactants apart. It's negative where the gas binds. The value includes a change of the surface's own, in which Zn94–O106 parted. Only places near the reacting sites were searched.", "eV": {"r²SCAN+rVV10": -1.2, "HSE06-D3(BJ)": -1.18, "rev-vdW-DF2": -1.07, "RPBE": -0.65, "ωB97M-V": -1.12}, "agreement": "The slab's 4 methods with dispersion agree on the sign, and span 0.13 eV, or 11% of r²SCAN+rVV10's value. RPBE, without dispersion, has the same sign as r²SCAN+rVV10.", "zero_point_term_to_add_eV": {"r²SCAN+rVV10": 0.08}}, {"quantity": "reaction energy", "definition": "The energy of the products apart less that of the reactants apart. It's negative where the step releases energy. The surface after was relaxed from this path's end, and may not be in its lowest form.", "eV": {"r²SCAN+rVV10": 1.77, "HSE06-D3(BJ)": 2.0, "rev-vdW-DF2": 1.88, "RPBE": 2.35, "ωB97M-V": 1.97}, "agreement": "The slab's 4 methods with dispersion agree on the sign, and span 0.23 eV, or 13% of r²SCAN+rVV10's value. RPBE, without dispersion, has the same sign as r²SCAN+rVV10.", "zero_point_term_to_add_eV": {"r²SCAN+rVV10": -0.06}}, {"quantity": "reaction energy to the lowest product found", "definition": "The same equation's energy, to the lowest product of a separate search over sites and conformers, which a learned potential proposed and DFT relaxed. No path to that product was calculated. This case's series take this value. Its route or site, before it relaxed: at the grafted Ga, with the molecule's proton passed on by an OH bonded to three Zn. In it Zn97 is bonded to O79, O88, O85 and O117; O108 is bonded to H118, Zn101, Zn91 and Zn96; Ga114 is bonded to O106, O117, O103 and Cl115; O117 is bonded to H119, Ga114 and Zn97; H118 is bonded to O108.", "eV": {"r²SCAN+rVV10": 0.55, "HSE06-D3(BJ)": 0.63, "rev-vdW-DF2": 0.51, "RPBE": 0.51, "ωB97M-V": 0.55}, "agreement": "The slab's 4 methods with dispersion agree on the sign, and span 0.12 eV, or 22% of r²SCAN+rVV10's value. RPBE, without dispersion, has the same sign as r²SCAN+rVV10."}], "notes": ["The search met a form of the surface 0.04 eV below the one that it began from, and energies count from the lower. A state that doesn't share that form may be too high by about as much.", "Where two minima follow each other on the path, the saddle between them wasn't located. They can differ in conformation or in bonding.", "No rate is given, since the barrier or the vibrations that were calculated don't support one."], "states": {"about": "All of these are r²SCAN+rVV10's, unless a key names another method. An atom's number is its place in the cell, and a bonded neighbour is any atom within about 1.3 times the sum of the covalent radii, which at a saddle can be a mere contact. Energies count from the surface before the step, with any arriving gas far away. An imaginary wavenumber is from DFT's curvature along a direction that the optimiser's model gave, so its size is a lower limit. Stiff vibrations are the harmonic ones above 1300 cm⁻¹, of the atoms around the reacting bonds alone. A slab's gap and edges are those of the whole thin slab at its k-points, surface states and underside included, so they aren't the material's own. Where a molecule has no bound empty level, its LUMO is a state of its box. The dipole is the whole cell's, and is positive where its positive end is on top.", "in_order": [{"state": "the surface before the step", "is": "a minimum", "lengths_Å": {"H111–Cl115": 3.55, "O103–H111": 0.96, "Ga114–Cl115": 2.14}, "stiff_vibrations_per_cm": [3827], "bonded_neighbours_Å": {"O103": "H111 0.96, Ga114 1.88, Zn92 2.03", "H111": "O103 0.96", "Ga114": "O106 1.77, O103 1.88, Cl115 2.14, Cl116 2.34", "Cl115": "Ga114 2.14"}, "bader_charges_e": {"O103": -1.24, "H111": 0.57, "Ga114": 1.79, "Cl115": -0.62}, "gap_eV": {"r²SCAN+rVV10": 1.61, "HSE06-D3(BJ)": 2.92}, "band_edges_from_the_vacuum_eV": {"r²SCAN+rVV10": {"highest_filled": -5.93, "lowest_empty": -4.31}, "HSE06-D3(BJ)": {"highest_filled": -6.76, "lowest_empty": -3.83}}, "dipole_e_Å": -0.66}, {"state": "the arriving gas", "is": "a molecule of H₂O", "lengths_Å": {"O117–H118": 0.96}, "stiff_vibrations_per_cm": [1642, 3811, 3913], "bonded_neighbours_Å": {"O117": "H118 0.96, H119 0.96", "H118": "O117 0.96"}, "bader_charges_e": {"O117": -1.13, "H118": 0.57}, "homo_lumo_gap_eV": {"r²SCAN+rVV10": 7.22, "HSE06-D3(BJ)": 7.97}}, {"state": "the adsorbed complex", "is": "a minimum off the path, the lowest that was found with the gas whole, which may lie at another site", "energy_eV": -1.2, "lengths_Å": {"O117–H118": 0.97, "O117–Zn99": 2.07, "H119–O106": 1.44}, "stiff_vibrations_per_cm": [1606, 2126, 3761, 3831], "bonded_neighbours_Å": {"Zn99": "O87 1.97, O90 1.98, O81 2.05, O117 2.07", "O106": "Ga114 1.76, Zn102 1.93", "O117": "H118 0.97, H119 1.06, Zn99 2.07", "H118": "O117 0.97", "H119": "O117 1.06"}, "bader_charges_e": {"Zn99": 1.34, "O106": -1.29, "O117": -1.24, "H118": 0.58, "H119": 0.66, "sum over the atoms from the gas": 0.0}, "gap_eV": {"r²SCAN+rVV10": 1.63, "HSE06-D3(BJ)": 2.94}, "dipole_e_Å": -0.75, "other_bonds_since_the_reactants": "Zn99–O117 formed, and Zn94–O106 parted"}, {"state": "the path's start", "is": "a minimum", "energy_eV": -0.9, "lengths_Å": {"Ga114–O117": 4.05, "H118–O103": 1.69, "H111–Cl115": 3.27, "O117–H118": 0.99, "O103–H111": 0.96, "Ga114–Cl115": 2.15}, "other_bonds_since_the_reactants": "Zn92–O106 and Zn95–O117 formed, and Zn92–O103 and Zn95–O107 parted"}, {"state": "the saddle", "is": "a saddle", "energy_eV": 0.2, "lengths_Å": {"Ga114–O117": 2.48, "H118–O103": 1.08, "H111–Cl115": 2.75, "O117–H118": 1.37, "O103–H111": 0.96, "Ga114–Cl115": 2.17}, "angles_deg": {"H118–O117–Ga114": 63, "Cl115–Ga114–O117": 119, "O117–H118–O103": 147, "H111–O103–H118": 110, "O103–H111–Cl115": 100, "Ga114–Cl115–H111": 60}, "imaginary_wavenumber_per_cm": 210, "stiff_vibrations_per_cm": [1559, 2009, 3703, 3793], "bonded_neighbours_Å": {"O103": "H111 0.96, H118 1.08, Ga114 2.05", "H111": "O103 0.96", "Ga114": "O106 1.78, O103 2.05, Cl115 2.17, Cl116 2.33", "Cl115": "Ga114 2.17", "O117": "H119 0.97, Zn95 2.00", "H118": "O103 1.08"}, "bader_charges_e": {"O103": -1.24, "H111": 0.59, "Ga114": 1.79, "Cl115": -0.63, "O117": -1.27, "H118": 0.65}, "gap_eV": {"r²SCAN+rVV10": 1.63, "HSE06-D3(BJ)": 2.93}, "dipole_e_Å": -0.47, "other_bonds_since_the_reactants": "Zn92–O106 and Zn95–O117 formed, and Zn92–O103, Zn94–O106 and Zn95–O107 parted"}, {"state": "intermediate 1", "is": "a minimum", "energy_eV": -0.65, "lengths_Å": {"Ga114–O117": 1.93, "H118–O103": 0.97, "H111–Cl115": 5.07, "O117–H118": 2.02, "O103–H111": 1.01, "Ga114–Cl115": 2.15}, "other_bonds_since_the_reactants": "Zn92–O106, Zn95–O117 and Zn101–O103 formed, and Zn92–O103, Zn94–O106, Zn101–O108 and O103–Ga114 parted"}, {"state": "the path's end", "is": "no minimum, but the point to which the atoms were dragged", "energy_eV": 0.83, "lengths_Å": {"Ga114–O117": 1.86, "H118–O103": 0.96, "H111–Cl115": 1.56, "O117–H118": 2.16, "O103–H111": 1.31, "Ga114–Cl115": 2.32}, "other_bonds_since_the_reactants": "Zn92–O106, Zn95–O117 and Zn101–O103 formed, and Zn92–O103, Zn94–O106, Zn95–O107, Zn97–Cl116 and O103–Ga114 parted"}, {"state": "the surface after the step", "is": "a minimum", "lengths_Å": {"Ga114–O117": 1.83, "H118–O103": 0.96, "O117–H118": 3.96}, "stiff_vibrations_per_cm": [2539, 3844], "bonded_neighbours_Å": {"O103": "H118 0.96, Zn92 2.00, Zn98 2.07, Zn101 2.24", "Ga114": "O106 1.80, O117 1.83, O85 1.98, Cl116 2.21", "O117": "H119 1.03, Ga114 1.83, Zn95 2.05", "H118": "O103 0.96"}, "bader_charges_e": {"O103": -1.25, "Ga114": 1.79, "O117": -1.28, "H118": 0.57}, "gap_eV": {"r²SCAN+rVV10": 1.64, "HSE06-D3(BJ)": 2.94}, "band_edges_from_the_vacuum_eV": {"r²SCAN+rVV10": {"highest_filled": -5.48, "lowest_empty": -3.84}, "HSE06-D3(BJ)": {"highest_filled": -6.33, "lowest_empty": -3.39}}, "dipole_e_Å": -0.4, "other_bonds_since_the_reactants": "O85–Ga114, Zn92–O106, Zn95–O117, Zn98–O103 and Zn101–O103 formed, and O85–Zn92, Zn94–O106, Zn95–O107, Zn97–Cl116 and O103–Ga114 parted"}, {"state": "the leaving gas", "is": "a molecule of HCl", "lengths_Å": {"H111–Cl115": 1.28}, "stiff_vibrations_per_cm": [2970], "bonded_neighbours_Å": {"H111": "Cl115 1.28", "Cl115": "H111 1.28"}, "bader_charges_e": {"H111": 0.29, "Cl115": -0.29}, "homo_lumo_gap_eV": {"r²SCAN+rVV10": 7.77, "HSE06-D3(BJ)": 8.29}}]}, "structures": {"about": "Positions in Å of the reacting groups and the atoms that hold them, with the vacuum along +z. The slab is periodic in its plane, so two bonded atoms may be printed a cell apart. The minima and saddles are r²SCAN+rVV10's.", "the path's start": "O85 -1.03 8.16 14.61; Zn92 0.76 7.86 15.38; Zn95 0.90 11.22 15.38; Zn98 3.75 6.41 15.30; Zn101 3.72 9.64 15.35; O103 0.87 8.76 18.33; O106 -0.30 6.63 16.68; H111 1.28 8.70 19.20; Ga114 -0.55 7.60 18.17; Cl115 -1.06 6.57 19.98; Cl116 -2.26 9.07 17.64; O117 1.04 11.24 17.39; H118 0.85 10.38 17.83; H119 0.33 11.92 17.54", "the saddle": "O85 -1.05 8.19 14.58; Zn92 0.76 7.90 15.35; Zn95 0.84 11.20 15.50; Zn98 3.73 6.42 15.31; Zn101 3.72 9.66 15.33; O103 1.60 8.61 18.28; O106 -0.34 7.00 16.82; H111 1.80 8.60 19.23; Ga114 -0.41 8.25 18.09; Cl115 -0.67 7.92 20.22; Cl116 -2.41 9.34 17.62; O117 0.47 10.43 17.31; H118 1.35 9.61 17.97; H119 0.02 11.17 17.73", "the surface after the step": "O85 -1.22 8.44 14.82; Zn92 1.34 7.72 15.71; Zn95 0.83 11.10 15.40; Zn98 3.87 6.41 15.60; Zn101 3.76 9.47 15.54; O103 2.99 7.82 16.83; O106 -0.21 7.03 16.75; Ga114 -0.91 8.69 16.76; Cl116 -2.89 8.72 17.73; O117 -0.04 10.28 17.06; H118 2.92 7.74 17.79; H119 -0.70 11.03 17.30"}, "notes_on_the_results": {"doubts": ["In the adsorbed complex, from which the barrier counts, the gas is bonded to Zn99 and not to the reacting site. By the saddle that hold has given way to Zn95–O117, and the value includes that change.", "This path's product lies 1.2 eV above the lowest that was found in r²SCAN+rVV10, so the rise to it is this path's alone, and the step's may be far lower."]}, "run_times": ["search for the lowest product with the learned potential PET-MAD and D3(BJ), 2 runs (118 to 119 atoms): 352 to 503 s each on 16 vCPUs (AMD EPYC).", "first guesses at the step's saddles with the learned potential PET-MAD and D3(BJ), 2 runs (118 to 119 atoms): 287 to 468 s each on 16 vCPUs (AMD EPYC, Intel Xeon).", "relaxations with a learned potential, and not DFT, 3 runs (116 to 119 atoms): 32 to 47 s each on one shared H100.", "checks of the proposed structures with the learned potential PET-MAD and D3(BJ), 3 runs (118 to 119 atoms): 27 to 439 s each on 8 vCPUs (AMD EPYC, Intel Xeon).", "r²SCAN+rVV10 relaxation in our DFT code, with the learned potential PET-MAD choosing the steps, 17 runs (114 to 119 atoms): 30 to 454 s each on 16 vCPUs (AMD EPYC, Intel Xeon).", "r²SCAN+rVV10 single point in our DFT code, with a search for lower electronic states, 21 runs (114 to 119 atoms): 41 to 125 s each on 16 vCPUs (AMD EPYC, AMD EPYC 9755, Intel Xeon, Intel Xeon 6975P-C).", "r²SCAN+rVV10 relaxation of a molecule in our DFT code, with the learned potential PET-MAD choosing the steps, 3 runs (2 to 4 atoms): 12 to 26 s each on 8 vCPUs (AMD EPYC, Intel Xeon).", "r²SCAN+rVV10 single point of a molecule in our DFT code, with a search for lower electronic states, 3 runs (2 to 4 atoms): 15 to 29 s each on 8 vCPUs (AMD EPYC, AMD EPYC 9755, Intel Xeon).", "search for the step's paths with the learned potential PET-MAD and D3(BJ) (119 atoms): 12,562 s on 16 vCPUs (AMD EPYC).", "searches for saddles and their ends with a learned potential, and not DFT, 3 runs (119 atoms): 64 to 639 s each on one shared H100.", "turning groups about their bonds, with no energies: 3 s on 4 vCPUs (AMD EPYC).", "r²SCAN+rVV10 search for saddles and their ends in our DFT code, with the learned potential PET-MAD choosing the steps (119 atoms): 2,205 s on 16 vCPUs (AMD EPYC).", "rev-vdW-DF2 single point in our DFT code, with a search for lower electronic states, 2 runs (116 to 117 atoms): 57 to 175 s each on 16 vCPUs (Intel Xeon).", "RPBE single point in our DFT code, with a search for lower electronic states, 2 runs (116 to 117 atoms): 31 to 42 s each on 16 vCPUs (AMD EPYC).", "HSE06-D3(BJ) single point in our DFT code, with a search for lower electronic states, 2 runs (116 to 117 atoms): 16 to 17 s each on one H100.", "ωB97M-V single point in our DFT code, with a search for lower electronic states, 2 runs (116 to 117 atoms): 25 to 26 s each on one H100.", "rev-vdW-DF2 single point of a molecule in our DFT code, with a search for lower electronic states, 2 runs (2 to 3 atoms): 11 to 13 s each on 8 vCPUs (AMD EPYC, AMD EPYC 9755).", "RPBE single point of a molecule in our DFT code, with a search for lower electronic states, 2 runs (2 to 3 atoms): 6 to 11 s each on 8 vCPUs (AMD EPYC, Intel Xeon).", "HSE06-D3(BJ) single point of a molecule in our DFT code, with a search for lower electronic states, 2 runs (2 to 3 atoms): 12 to 17 s each on 8 vCPUs (AMD EPYC, Intel Xeon).", "ωB97M-V single point of a molecule in our DFT code, with a search for lower electronic states, 2 runs (2 to 3 atoms): 34 to 61 s each on 8 vCPUs (AMD EPYC, Intel Xeon).", "rev-vdW-DF2 single points on 3 structures in our DFT code, with a search for lower electronic states (119 atoms): 163 s on 16 vCPUs (Intel Xeon).", "RPBE single points on 3 structures in our DFT code, with a search for lower electronic states (119 atoms): 107 s on 16 vCPUs (Intel Xeon).", "HSE06-D3(BJ) single points on 3 structures in our DFT code, with a search for lower electronic states (119 atoms): 47 s on one H100.", "ωB97M-V single points on 3 structures in our DFT code, with a search for lower electronic states (119 atoms): 75 s on one H100.", "r²SCAN+rVV10 force constants by finite differences in our DFT code, 4 runs (116 to 119 atoms): 500 to 1,013 s each on 16 vCPUs (AMD EPYC, Intel Xeon).", "r²SCAN+rVV10 force constants by finite differences in our DFT code, 2 runs (2 to 3 atoms): 35 to 40 s each on 8 vCPUs (AMD EPYC, Intel Xeon)."]}